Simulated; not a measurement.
{"formula": "CaMgAu2Al", "space_group": "I-4m2", "property": "Bader charges", "method": {"name": "r²SCAN, with Bader's analysis of the density", "program": "our DFT code", "known_error": "In our tests on over 100 crystals, our DFT code's and VASP's mean charges of an element differed by 0.01 e in the median, and by about 0.3 e at most, in perchlorates, where our DFT code's match a calculation with all the electrons."}, "notes": ["A Bader charge is not an oxidation state: in a salt it's usually smaller, and in an alloy it also counts how the atoms share the space.", "Our own script averages the atoms' charges, and gives any maximum of the density on a bond between two like atoms of a non-metal or metalloid to those atoms.", "Electrons between the atoms, as in an electride, count as an atom's unless the density has a maximum there.", "The values leave out spin–orbit coupling."], "structure": {"cell": {"a": 4.22, "c": 11.882}, "sites": [["Ca", "2a", 0, 0, 0], ["Mg", "2c", 0, 0.5, 0.25], ["Au", "4e", 0, 0, 0.3838], ["Al", "2d", 0, 0.5, 0.75]], "relaxed_in": "r²SCAN", "starting_structure": "a calculated one from the Alexandria database"}, "values": {"mean_charges_e": {"Ca": 1.46, "Mg": 1.55, "Au": -2.19, "Al": 1.37}, "mean_basin_volumes_Å3": {"Ca": 14.8, "Mg": 6.2, "Au": 36.5, "Al": 11.8}}, "ground_state": {"method": "r²SCAN", "program": "our DFT code", "energy_above_hull_meV_per_atom": 34, "magnetic_order": "none"}, "run_times": {"this_property": ["Our DFT code, r²SCAN single point with Bader charges (5 atoms, 864 k-points): 17 s on 4 vCPUs (AMD EPYC)."]}}